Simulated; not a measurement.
{"formula": "Zr3Rh7Si4", "space_group": "C2/m", "property": "Bader charges", "method": {"name": "r²SCAN, with Bader's analysis of the density", "program": "our DFT code", "known_error": "In our tests on over 100 crystals, our DFT code's and VASP's mean charges of an element differed by 0.01 e in the median, and by about 0.3 e at most, in perchlorates, where our DFT code's match a calculation with all the electrons."}, "notes": ["Sites are numbered by element in the order of the structure's list, and are given only where an element's atoms differ by 0.05 e or more.", "A Bader charge is not an oxidation state: in a salt it's usually smaller, and in an alloy it also counts how the atoms share the space.", "Our own script averages the atoms' charges, and gives any maximum of the density on a bond between two like atoms of a non-metal or metalloid to those atoms.", "Electrons between the atoms, as in an electride, count as an atom's unless the density has a maximum there."], "structure": {"cell": {"a": 14.673, "b": 3.893, "c": 8.95, "beta": 124.12}, "sites": [["Zr", "2a", 0, 0, 0], ["Zr", "4i", 0.3288, 0, 0.335], ["Rh", "2c", 0, 0, 0.5], ["Rh", "4i", 0.1652, 0, 0.4273], ["Rh", "4i", 0.3045, 0, 0.9583], ["Rh", "4i", 0.4937, 0, 0.7211], ["Si", "4i", 0.1118, 0, 0.8352], ["Si", "4i", 0.3345, 0, 0.7282]], "relaxed_in": "r²SCAN", "starting_structure": "a calculated one from the Alexandria database"}, "values": {"mean_charges_e": {"Zr": 1.76, "Rh": -0.98, "Si": 0.4}, "charges_of_unlike_sites_e": {"Zr1": 1.72, "Zr2": 1.79, "Rh1": -0.8, "Rh2": -0.95, "Rh3": -1.14, "Rh4": -0.95, "Si1": 0.33, "Si2": 0.46}, "mean_basin_volumes_Å3": {"Zr": 13.2, "Rh": 17.7, "Si": 12.1}}, "ground_state": {"method": "r²SCAN", "program": "our DFT code", "energy_above_hull_meV_per_atom": 0, "magnetic_order": "none"}, "run_times": {"this_property": ["Our DFT code, r²SCAN single point with Bader charges (14 atoms, 432 k-points): 39 s on 16 vCPUs (AMD EPYC)."]}}